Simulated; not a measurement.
{"formula": "Sn3GeTe4", "space_group": "R3m", "property": "surface energy and band edges", "of": {"face": "(1 1 -2 0)", "termination": "half a plane of Sn2Te2, with SnGeTe2 at 2.17 Å beneath it as cut"}, "method": {"name": "r²SCAN+rVV10 on a slab, with HSE06 for the band edges that are marked so", "program": "dft", "known_error": "In our tests on ten faces, ionisation energies were on average 0.4 eV off in HSE06 and 0.8 in r²SCAN, and up to 1.1 and 1.7 too low (MgO), and seven faces' affinities 0.3 and 0.4 eV off on average, and up to 0.9 and 1.2; the surface energy is untested."}, "notes": ["The cut leaves half of one plane on each side, and a face that ends in a whole plane can have very different values.", "The cut breaks 10.6 Sn–Te (3.07 to 3.26 Å) bonds per nm², for the two new faces together.", "The slab is bare and stoichiometric. A learned potential (PET-OMat) chose its cut and starting positions, from which r²SCAN+rVV10 relaxed it, with its middle held. A reconstruction may have been missed.", "The remaining notes are on the crystal's structure and ground state.", "The ground state's two gaps alone don't show whether spin–orbit coupling has inverted the bands.", "With spin–orbit coupling a gap in r²SCAN+rVV10 is usually too narrow, unless the bands are inverted, so it needn't be nearer the real one than the gap without."], "caution": "Some of these results are doubtful; see the notes after them.", "structure": {"cell": {"a": 8.819, "c": 11.111}, "sites": [["Sn", "9b", 0.1669, 0.8331, 0], ["Ge", "3a", 0, 0, 0.6442], ["Te", "3a", 0, 0, 0.1822], ["Te", "9b", 0.1613, 0.8387, 0.518]], "relaxed_in": "r²SCAN+rVV10", "starting_structure": "an ordered model of a disordered alloy, made by putting other elements into a structure from the Materials Project or the Crystallography Open Database and relaxing it with the learned potential PET-OMat", "slab": {"atoms": 40, "thickness_A": 22.0, "surface_cell": {"a": 6.3, "b": 8.99, "gamma": 88.5}}}, "values": {"surface_energy_J_per_m2": 0.39, "ionisation_energy_eV": 4.16, "electron_affinity_eV": 3.92, "ionisation_energy_hse06_eV": 4.19, "electron_affinity_hse06_eV": 3.86, "gap_at_face_eV": 0.24, "tensile_surface_stress_averaged_over_directions_N_per_m": 0.0, "outer_atoms_move_out_from_slab_middle_A": {"Te": -0.09, "Sn": -0.23}}, "ground_state": {"method": "r²SCAN+rVV10", "program": "dft", "energy_above_hull_meV_per_atom": 19, "magnetic_order": "none"}, "notes_on_the_results": {"notes": ["The values leave out spin–orbit coupling, which takes the crystal's gap from 0.24 to 0.08 eV, and can move both band edges. If it inverts the bands, the real face may have states that cross the gap.", "Another cut of this face gives 0.43 J/m².", "The remaining notes are on the crystal's structure and ground state.", "In r²SCAN+rVV10, a gap as narrow as this crystal's is often half the real one, or less."]}, "run_times": {"this_property": ["The learned potential PET-OMat, first guess at the structure, which DFT may not use (8 atoms): 11 s on 4 vCPUs (Intel Xeon).", "The learned potential PET-OMat, screening and relaxations of candidate slabs, 5 runs (at most 128 atoms): from 35 s (1 face) to 2.5 min (12 faces) on 16 vCPUs, summing to 5.9 min.", "r²SCAN+rVV10 single point, 20 runs: from 24 s (8 atoms, 891 k-points) to 3.1 min (48 atoms, 36 k-points, cell with vacuum) on 16 vCPUs (AMD EPYC), summing to 23 min.", "r²SCAN+rVV10 single point, 7 runs: from 19 s (8 atoms, 130 k-points) to 41 s (24 atoms, 6 k-points, cell with vacuum) on 4 vCPUs, summing to 3.6 min.", "r²SCAN+rVV10 relaxation in a fixed cell, 4 runs (12 k-points, cell with vacuum): from 47 s (24 atoms, 5 steps) to 97 s (40 atoms, 8 steps) on 16 vCPUs (AMD EPYC), summing to 4.5 min.", "r²SCAN+rVV10 single point with band energies, 2 runs (40 atoms, 20 k-points, bands at 20 k-points, cell with vacuum): 1.9 to 2.0 min each on 16 vCPUs (AMD EPYC).", "r²SCAN+rVV10 single point with band energies, 2 runs (8 atoms, bands at 1 k-point): 7 s (54 k-points) and 7 s (108 k-points) on 4 vCPUs (AMD EPYC).", "HSE06 single point with band energies, 3 runs (8 atoms, 54 k-points): from 27 s (bands at 3 k-points) to 33 s (bands at 2 k-points) on 16 vCPUs (AMD EPYC), summing to 87 s.", "HSE06 single point, 2 runs (24 atoms, 6 k-points, cell with vacuum): 8.9 to 9.1 min each on 16 vCPUs (AMD EPYC).", "Together these used 15 vCPU-hours.", "These runs were for 10 cuts of its faces together."]}}